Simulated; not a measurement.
{"formula": "AuPuO5", "space_group": "P-1", "property": "refractive index and optical absorption", "method": {"name": "r²SCAN by independent particles, moved to HSE06's gap, without excitons, local fields, phonons or spin–orbit coupling", "program": "dft", "known_error": "We have no test on magnets, and in our tests on 54 other crystals with direct gaps over 1.2 eV, it missed the refractive index measured below the gap by 3% on average."}, "notes": ["Spin–orbit coupling, which is left out, splits a partly filled f shell, and may change the gap and this spectrum markedly.", "The onsets share the error of HSE06's gap. We have no test on such magnets, and in our tests on four magnetic dioxides of actinides HSE06 missed the measured gap by 0.3 eV on average.", "The remaining notes are on the crystal's structure and ground state.", "A partly filled 5f shell has several states in r²SCAN, and a calculation can end in one that is up to 0.1 eV per atom above the lowest, with another gap and another ranking of the magnetic orders.", "r²SCAN puts the filled 5f levels of plutonium too high and the empty ones too low, so the real gap may be much wider than r²SCAN's, as it was by 1.5 to 2 eV in our tests of three dioxides.", "r²SCAN can choose the wrong magnetic order, or give one to a crystal that really has none."], "caution": "Some of these results are doubtful; see the notes after them.", "structure": {"cell": {"a": 4.105, "b": 5.002, "c": 5.381, "alpha": 90.87, "beta": 95.98, "gamma": 110.93}, "sites": [["Au", "1a", 0, 0, 0], ["Pu", "1g", 0, 0.5, 0.5], ["O", "1h", 0.5, 0.5, 0.5], ["O", "2i", 0.1238, 0.8518, 0.3168], ["O", "2i", 0.1555, 0.728, 0.8223]], "relaxed_in": "r²SCAN", "starting_structure": "a calculated one from the Alexandria database"}, "values": {"refractive_index_at_long_wavelengths": 2.85, "electronic_permittivity": 8.12, "refractive_index_at_589_nm": 3.64, "refractive_index_at_589_nm_by_polarisation": {"at 37° from a": 3.26, "at 20° from c": 3.75, "at 20° from b": 3.88}, "birefringence_at_long_wavelengths": 0.534, "birefringence_at_589_nm": 0.621, "abbe_number": null, "onset_of_direct_absorption_at_1_per_μm_eV": 2.07, "onset_above_band_gap_eV": 0.71, "onset_of_direct_absorption_at_10_per_μm_eV": 2.23, "direct_absorption_at_589_nm_per_μm": 1.6, "efficiency_of_an_ideal_solar_cell_0.5_μm_thick_by_direct_absorption_percent": 15.6}, "ground_state": {"method": "r²SCAN", "program": "dft", "energy_above_hull_meV_per_atom": 184, "magnetic_order": "antiferromagnetic"}, "notes_on_the_results": {"notes": ["Every transition is moved up by 1.00 eV, which makes the least direct gap 1.62 eV, as in HSE06. The band gap in HSE06 is 1.37 eV, and without phonons nothing is absorbed between the two.", "The transition across r²SCAN's least direct gap is forbidden or nearly so: its Kane energy 2|p|²/m is under 0.01 eV. No transition at that point up to 3.0 eV higher has a mean Kane energy of 1 eV.", "Direct absorption that is under 1 per μm, but can still matter in a thick piece, begins at the least direct gap of 1.62 eV.", "Some polarisation reaches 1 per μm at 1.94 eV, and at 2.14 eV all of them do, a spread of 0.21 eV. The first polarisation lies at 34° from a and the last at 32° from c, 82° apart.", "Up to 9 eV, the mean ε₂, smoothed by 0.1 eV, has peaks of 11 at 3.0 eV, 7.9 at 4.7 eV and 8.1 at 5.7 eV.", "Light of 589 nm lies above the direct gap, so the index there is the real part of a complex one, which we haven't tested and which can change fast with the wavelength. The mean index rises by 0.4577 from 656 to 486 nm, for an Abbe number of 5.8, which doesn't count, since the crystal absorbs at or near those wavelengths.", "Sunlight (AM1.5G) offers 34.1 mA/cm² above the band gap of 1.37 eV, of which a film 500 nm thick on a mirror, with no reflection at its front, absorbs 16.1 by direct transitions. With only the radiative loss of a perfect absorber with that gap, a film's efficiency would be 15.6%. That is as uncertain as the absorption near the edge.", "The shift exceeds the gap that it corrects, so the strength of the absorption near the edge is uncertain. Where that absorption is strong, the index is uncertain too, even at long wavelengths. In a magnet one shift for all transitions is crude, and those within an ion's own shell, which colour many such crystals, are missing. With Pu, spin–orbit coupling could lower the edge by anything from almost nothing to about 1.2 eV, and no value from this spectrum is corrected for that. If p, d or f levels of Au and Pu form a band edge, spin–orbit coupling mixes them, which can brighten a weak or forbidden transition, though not one that parity forbids, and can shrink the spread between polarisations. r²SCAN misplaces the f levels of Pu, so the transitions from or to them are unreliable.", "The remaining notes are on the crystal's structure and ground state.", "The ground state's moments on plutonium are the spins alone, without the orbital moments that spin–orbit coupling brings. The real moments on plutonium, and their order, may be quite different, or they may vanish."]}, "run_times": {"this_property": ["HSE06 single point with band energies (14 atoms, 36 k-points, bands at 4 k-points, spin-polarised): 6.2 min on 16 vCPUs (Intel Xeon).", "PBEsol+U single point, 6 runs (14 atoms, 12 k-points, spin-polarised): 10 to 15 s each on 4 vCPUs (Intel Xeon), summing to 68 s.", "PBEsol+U search for the lowest filling of the orbitals (14 atoms, 12 k-points, spin-polarised, light settings): 12 s on 4 vCPUs (Intel Xeon).", "HSE06 single point (14 atoms, 36 k-points, spin-polarised): 5.8 min on 16 vCPUs (Intel Xeon).", "r²SCAN single point with independent-particle optics, 2 runs (14 atoms, 200 k-points, spin-polarised): 55 s (1 k-point for the optics, 43 empty bands) and 12 min (68 empty bands, k·p interpolation between the k-points) on 16 vCPUs (Intel Xeon).", "Together these used 6.9 vCPU-hours."]}}